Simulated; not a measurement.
{"formula": "RaGdB12", "space_group": "P4/mmm", "property": "relaxed structure and formation energy", "method": {"name": "r²SCAN", "program": "dft", "known_error": "On alloys and other crystals with few anions or none in our tests, it missed measured formation enthalpies by 0.05 eV per atom and volumes by 1.5% on average."}, "notes": ["DFT took every step of the relaxation. No distortion of lower symmetry was looked for, except any that an order of spins or orbitals brings, so the crystal may be unstable against one.", "The values with spin–orbit coupling rest on a further run, with no atom moved and the spins started along c. All the others leave it out.", "The hull is built from a list of measured and predicted phases of these elements, in the same method. Most of those were relaxed by a learned potential and then loosely by DFT, which in a few left the potential's cell as it was.", "The states at the Fermi level are averaged over about 0.1 eV.", "A label such as B1 counts that element's sites, in the structure's order.", "The formation energy is relative to bcc Ra, ferromagnetic hcp Gd and α-rhombohedral B.", "Our list of phases has no other structure of this formula, so none was compared.", "Nearly all the compounds of Ra from which the hull is built are copies of like elements' compounds, so a missing competing phase is likelier than usual.", "Radium has no stable isotope, so this crystal is radioactive.", "r²SCAN can choose the wrong magnetic order in a metal."], "values": {"formation_energy_eV_per_atom": -0.449, "energy_above_hull_meV_per_atom": 2, "cohesive_energy_eV_per_atom": 6.15, "band_gap_eV": 0.0, "states_at_fermi_level_per_eV_per_atom": 0.09, "unenhanced_sommerfeld_coefficient_mJ_per_K2_per_mol_of_atoms": 0.2, "density_g_per_cm3": 5.73, "volume_Å3_per_atom": 10.62, "magnetic_order": "antiferromagnetic", "kind_of_order_is_decided_in_this_method": true, "net_moment_μB_per_formula_unit": 0.0, "formation_energy_with_spin_orbit_eV_per_atom": -0.448, "band_gap_with_spin_orbit_eV": 0.0, "states_at_fermi_level_with_spin_orbit_per_eV_per_atom": 0.09, "dimensions_of_bonding": 3, "is_polar": false, "nearest_neighbours_Å": {"B–B": 1.64, "Gd–B": 3.05, "Ra–B": 3.1}, "neighbours": {"Ra": "24 B (8 at 3.10 and 16 at 3.14 Å)", "Gd": "24 B (16 at 3.05 and 8 at 3.08 Å)", "B1": "5 B (4 at 1.79 and 1 at 1.80 Å) and 4 Ra at 3.10 Å", "B2": "5 B (1 at 1.64 and 4 at 1.75 Å) and 4 Gd at 3.08 Å", "B3": "5 B at 1.70 to 1.79 Å, 2 Gd at 3.05 Å and 2 Ra at 3.14 Å"}, "lowest_mixture_of_other_formulas": [{"formula": "GdB6", "space_group": "Pm-3m", "share_of_atoms": 0.5, "formation_energy_eV_per_atom": -0.494, "structure_is_from": "the Materials Project"}, {"formula": "RaB6", "space_group": "Pm-3m", "share_of_atoms": 0.5, "formation_energy_eV_per_atom": -0.407, "structure_is_by_analogy": true}], "energy_above_that_mixture_meV_per_atom": 2}, "structure": {"cell": {"a": 4.2, "c": 8.427}, "sites": [["Ra", "1a", 0, 0, 0], ["Gd", "1b", 0, 0, 0.5], ["B", "2h", 0.5, 0.5, 0.1066], ["B", "2h", 0.5, 0.5, 0.4028], ["B", "8t", 0.2021, 0.5, 0.2581]], "relaxed_in": "r²SCAN", "before_relaxation": {"source": "a guess, made by putting other elements into another crystal's structure, with its cell estimated from like compounds, by learned potentials and a fit to DFT's volumes", "space_group": "P4/mmm", "cell": {"a": 4.205, "c": 8.462}, "sites": [["Ra", "1a", 0, 0, 0], ["Gd", "1b", 0, 0, 0.5], ["B", "2h", 0.5, 0.5, 0.1046], ["B", "2h", 0.5, 0.5, 0.4021], ["B", "8t", 0.2017, 0.5, 0.2564]]}}, "notes_on_the_results": {"notes": ["The relaxed crystal is itself among the listed phases, one built by analogy with a form of BaLaB₁₂."]}, "run_times": {"relaxation_and_ground_state": ["r²SCAN single point, 4 runs (14 atoms, spin-polarised): from 7 s (64 k-points) to 11 s (288 k-points, light settings) on 4 vCPUs (AMD EPYC), summing to 39 s.", "r²SCAN single point, 7 runs (spin-polarised): from 13 s (14 atoms, 576 k-points) to 34 s (28 atoms, 108 k-points, light settings) on 16 vCPUs (Intel Xeon), summing to 2.5 min.", "r²SCAN relaxation (14 atoms, 294 k-points, spin-polarised, 6 steps): 53 s on 16 vCPUs (Intel Xeon).", "r²SCAN single point with band energies (28 atoms, 288 k-points, bands at 141 k-points, spin-polarised): 3.1 min on 16 vCPUs (Intel Xeon).", "r²SCAN single point with density of states (28 atoms, 64 k-points, 512-point k-mesh for the density of states, spin-polarised): 29 s on 16 vCPUs (Intel Xeon).", "r²SCAN+SOC single point with density of states (28 atoms, 64 k-points, 512-point k-mesh for the density of states): 6.8 min on 16 vCPUs (Intel Xeon).", "Together these used 3.7 vCPU-hours."]}}